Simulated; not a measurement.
{"material": "La in Ag", "family": "solutes and stacking faults in silver and gold", "design": {"metal": "Ag", "solute": "La"}, "subject": "A solute's effect on the intrinsic stacking fault of an fcc metal", "method": "The DFT code: r²SCAN with PAW at 420 eV and Gaussian smearing of 0.2 eV, extrapolated to none. Periodic stacks of six close-packed layers of four atoms, with and without an intrinsic fault, have their atoms relaxed in a fixed cell, on a mesh of 15×15×5 k-points, or 17×17×6 in Cu. A solute's volume comes from the stress in a cube of 108 atoms, which the learned potential PET-OMat relaxes first. It has 6×6×6 k-points, or 3×3×3 where a solute off centre leaves too little symmetry, which moved three solutes' volumes by 0.3 to 0.8 Å³. Solutes from Ti to Co, Nb to Ru and Ta to Os are given a starting spin. If PET-OMat finds that a rattle lowers any stack with the solute, all four start from its rattled minima. Those stacks, and the ones with spin in Ag or Au, have 11×11×4 k-points, or 13×13×5 in Cu.", "check_against_measurements": {"summary": "Six pure metals' faults were compared with the medians of electron microscopy's values (among them Cockayne 1971, Stobbs 1971, Jenkins 1972, Carter 1977, Mills 1989 and Balk 2001), and the ratio between two of them was about 30% off. Five solutes' slopes were 1.6 mJ/m² off for each at.%, against 2.7 for predicting no change: Sn in Ag (Ruff 1967), and in Cu, where ours were all steeper, Al (Carter 1977 and others), Mn (Phil. Mag. A 56, 161, 1987), Zn (Howie 1961) and Ge (J. Phys. Soc. Japan 18 Suppl. II, 118, 1963), the last two being single alloys of 8 to 10 at.% that we set against other studies' pure Cu. A sixth, Mg in Al (Kritzinger 1967), whose measured change is within its own error, was missed by 36. Those slopes took the pure metal as the zero. After tests in thicker stacks the third layer replaced it, and the same five are then 0.95 mJ/m² off, which is no fresh test. Differences between solutes were tested only within Cu, while nothing checks a solute in Au or the added volume.", "properties": {"slope of the stacking-fault energy": {"bar": "missed, with an error of 1.6 mJ/m² on five solutes in Cu and Ag, which is just at the bar and beats the 2.7 of predicting no change, though counting an imprecise measurement in Al would make both about 15, and the slope's zero has since been changed", "least_change_taken_as_resolved": "2.4 mJ/m² per at.%"}}}, "limits": "All is at 0 K. The solute takes the place of a metal atom and lies at random, so it doesn't gather at the fault, and whether it would dissolve or precipitate isn't tested. Each solute has six images of itself two bond lengths away in its layer, with their spins parallel. The third layer is the slope's zero, which leaves out whatever the solute does from afar, as by swelling the lattice. For six solutes in Cu, five of them picked since their third layer lay far from the pure metal's value, stacks of twelve layers gave slopes within 1.0 mJ/m² of these with their own farthest layer as the zero, and within 2.6 with the pure metal as the zero. All four slopes that were checked in Cu were 0.4 to 1.2 mJ/m² too negative, so the sign of a slope smaller than that is unsure. A solute with spin starts from one state in each cell, and no lower one is sought. In the DFT code, another start lowered the unrelaxed stack with the solute beside the fault by 0.04 to 0.06 eV for Ti in Ag, by 0.02 for V in Au, and by under 0.01 for six other pairs. There 0.01 eV is 0.4 mJ/m² in the slope, so the sign of Ti's in Ag is unsure.", "values": [{"property": "volume that one dissolved atom adds", "value": 19.219, "unit": "Å³"}, {"property": "stacking-fault energy of the pure metal", "value": 18.212, "unit": "mJ/m²"}, {"property": "slope of the stacking-fault energy", "value": -1.816, "unit": "mJ/m² per at.%"}], "report": "Ag is fcc here, with a = 4.105 Å and a bulk modulus of 102 GPa.\nIn the grain, La (in place of one Ag, 12 neighbours at 3.04 Å and the next at 4.08) changes the volume by +19.22 Å³, or +111% of one Ag atom's. The learned potential PET-OMat relaxed that cell, and r²SCAN's forces on it were too small to ask for a further step.\nAt 0 K, the intrinsic stacking fault of pure Ag costs 18.2 mJ/m². With La as a quarter of the first, second or third layer from the fault, it costs -14.0, -2.5 or 3.1. In so thin a stack the solute's images can shift all three alike, so the third is taken as the zero. A random solution has the first two's differences from it on both sides of the fault, so each at.% changes the fault's energy by -1.82 mJ/m².", "cells": [{"cell": "clean grain", "dft_version": "0.2.0", "k_mesh": [6, 6, 6], "energy_eV": -821225.5032094361, "stress_GPa": [[0.0319, -0.0, 0.0], [-0.0, 0.0319, -0.0], [0.0, -0.0, 0.0319]], "total_site_moment_bohr_magnetons": 0.0, "start_made_by": "the ideal lattice", "start_angstrom": {"symbols": ["Ag", "Ag", "Ag", "Ag", "Ag", "Ag", "Ag", "Ag", "Ag", "Ag", "Ag", "Ag", "Ag", "Ag", "Ag", "Ag", "Ag", "Ag", "Ag", "Ag", "Ag", "Ag", "Ag", "Ag", "Ag", "Ag", "Ag", "Ag", "Ag", "Ag", "Ag", "Ag", "Ag", "Ag", "Ag", "Ag", "Ag", "Ag", "Ag", "Ag", "Ag", "Ag", "Ag", "Ag", "Ag", "Ag", "Ag", "Ag", "Ag", "Ag", "Ag", "Ag", "Ag", "Ag", "Ag", "Ag", "Ag", "Ag", "Ag", "Ag", "Ag", "Ag", "Ag", "Ag", "Ag", "Ag", "Ag", "Ag", "Ag", "Ag", "Ag", "Ag", "Ag", "Ag", "Ag", "Ag", "Ag", "Ag", "Ag", "Ag", "Ag", "Ag", "Ag", "Ag", "Ag", "Ag", "Ag", "Ag", "Ag", "Ag", "Ag", "Ag", "Ag", "Ag", "Ag", "Ag", "Ag", "Ag", "Ag", "Ag", "Ag", "Ag", "Ag", "Ag", "Ag", "Ag", "Ag", "Ag"], "cell": [[12.3144, 0.0, 0.0], [0.0, 12.3144, 0.0], [0.0, 0.0, 12.3144]], "positions": [[0.0, 0.0, 0.0], [0.0, 2.0524, 2.0524], [2.0524, 0.0, 2.0524], [2.0524, 2.0524, 0.0], [0.0, 0.0, 4.1048], [0.0, 2.0524, 6.1572], [2.0524, 0.0, 6.1572], [2.0524, 2.0524, 4.1048], [0.0, 0.0, 8.2096], [0.0, 2.0524, 10.262], [2.0524, 0.0, 10.262], [2.0524, 2.0524, 8.2096], [0.0, 4.1048, 0.0], [0.0, 6.1572, 2.0524], [2.0524, 4.1048, 2.0524], [2.0524, 6.1572, 0.0], [0.0, 4.1048, 4.1048], [0.0, 6.1572, 6.1572], [2.0524, 4.1048, 6.1572], [2.0524, 6.1572, 4.1048], [0.0, 4.1048, 8.2096], [0.0, 6.1572, 10.262], [2.0524, 4.1048, 10.262], [2.0524, 6.1572, 8.2096], [0.0, 8.2096, 0.0], [0.0, 10.262, 2.0524], [2.0524, 8.2096, 2.0524], [2.0524, 10.262, 0.0], [0.0, 8.2096, 4.1048], [0.0, 10.262, 6.1572], [2.0524, 8.2096, 6.1572], [2.0524, 10.262, 4.1048], [0.0, 8.2096, 8.2096], [0.0, 10.262, 10.262], [2.0524, 8.2096, 10.262], [2.0524, 10.262, 8.2096], [4.1048, 0.0, 0.0], [4.1048, 2.0524, 2.0524], [6.1572, 0.0, 2.0524], [6.1572, 2.0524, 0.0], [4.1048, 0.0, 4.1048], [4.1048, 2.0524, 6.1572], [6.1572, 0.0, 6.1572], [6.1572, 2.0524, 4.1048], [4.1048, 0.0, 8.2096], [4.1048, 2.0524, 10.262], [6.1572, 0.0, 10.262], [6.1572, 2.0524, 8.2096], [4.1048, 4.1048, 0.0], [4.1048, 6.1572, 2.0524], [6.1572, 4.1048, 2.0524], [6.1572, 6.1572, 0.0], [4.1048, 4.1048, 4.1048], [4.1048, 6.1572, 6.1572], [6.1572, 4.1048, 6.1572], [6.1572, 6.1572, 4.1048], [4.1048, 4.1048, 8.2096], [4.1048, 6.1572, 10.262], [6.1572, 4.1048, 10.262], [6.1572, 6.1572, 8.2096], [4.1048, 8.2096, 0.0], [4.1048, 10.262, 2.0524], [6.1572, 8.2096, 2.0524], [6.1572, 10.262, 0.0], [4.1048, 8.2096, 4.1048], [4.1048, 10.262, 6.1572], [6.1572, 8.2096, 6.1572], [6.1572, 10.262, 4.1048], [4.1048, 8.2096, 8.2096], [4.1048, 10.262, 10.262], [6.1572, 8.2096, 10.262], [6.1572, 10.262, 8.2096], [8.2096, 0.0, 0.0], [8.2096, 2.0524, 2.0524], [10.262, 0.0, 2.0524], [10.262, 2.0524, 0.0], [8.2096, 0.0, 4.1048], [8.2096, 2.0524, 6.1572], [10.262, 0.0, 6.1572], [10.262, 2.0524, 4.1048], [8.2096, 0.0, 8.2096], [8.2096, 2.0524, 10.262], [10.262, 0.0, 10.262], [10.262, 2.0524, 8.2096], [8.2096, 4.1048, 0.0], [8.2096, 6.1572, 2.0524], [10.262, 4.1048, 2.0524], [10.262, 6.1572, 0.0], [8.2096, 4.1048, 4.1048], [8.2096, 6.1572, 6.1572], [10.262, 4.1048, 6.1572], [10.262, 6.1572, 4.1048], [8.2096, 4.1048, 8.2096], [8.2096, 6.1572, 10.262], [10.262, 4.1048, 10.262], [10.262, 6.1572, 8.2096], [8.2096, 8.2096, 0.0], [8.2096, 10.262, 2.0524], [10.262, 8.2096, 2.0524], [10.262, 10.262, 0.0], [8.2096, 8.2096, 4.1048], [8.2096, 10.262, 6.1572], [10.262, 8.2096, 6.1572], [10.262, 10.262, 4.1048], [8.2096, 8.2096, 8.2096], [8.2096, 10.262, 10.262], [10.262, 8.2096, 10.262], [10.262, 10.262, 8.2096]]}, "relaxed_by_dft_angstrom": {"symbols": ["Ag", "Ag", "Ag", "Ag", "Ag", "Ag", "Ag", "Ag", "Ag", "Ag", "Ag", "Ag", "Ag", "Ag", "Ag", "Ag", "Ag", "Ag", "Ag", "Ag", "Ag", "Ag", "Ag", "Ag", "Ag", "Ag", "Ag", "Ag", "Ag", "Ag", "Ag", "Ag", "Ag", "Ag", "Ag", "Ag", "Ag", "Ag", "Ag", "Ag", "Ag", "Ag", "Ag", "Ag", "Ag", "Ag", "Ag", "Ag", "Ag", "Ag", "Ag", "Ag", "Ag", "Ag", "Ag", "Ag", "Ag", "Ag", "Ag", "Ag", "Ag", "Ag", "Ag", "Ag", "Ag", "Ag", "Ag", "Ag", "Ag", "Ag", "Ag", "Ag", "Ag", "Ag", "Ag", "Ag", "Ag", "Ag", "Ag", "Ag", "Ag", "Ag", "Ag", "Ag", "Ag", "Ag", "Ag", "Ag", "Ag", "Ag", "Ag", "Ag", "Ag", "Ag", "Ag", "Ag", "Ag", "Ag", "Ag", "Ag", "Ag", "Ag", "Ag", "Ag", "Ag", "Ag", "Ag", "Ag"], "cell": [[12.3144, 0.0, 0.0], [0.0, 12.3144, 0.0], [0.0, 0.0, 12.3144]], "positions": [[0.0, 0.0, 0.0], [0.0, 2.0524, 2.0524], [2.0524, 0.0, 2.0524], [2.0524, 2.0524, 0.0], [0.0, 0.0, 4.1048], [0.0, 2.0524, 6.1572], [2.0524, 0.0, 6.1572], [2.0524, 2.0524, 4.1048], [0.0, 0.0, 8.2096], [0.0, 2.0524, 10.262], [2.0524, 0.0, 10.262], [2.0524, 2.0524, 8.2096], [0.0, 4.1048, 0.0], [0.0, 6.1572, 2.0524], [2.0524, 4.1048, 2.0524], [2.0524, 6.1572, 0.0], [0.0, 4.1048, 4.1048], [0.0, 6.1572, 6.1572], [2.0524, 4.1048, 6.1572], [2.0524, 6.1572, 4.1048], [0.0, 4.1048, 8.2096], [0.0, 6.1572, 10.262], [2.0524, 4.1048, 10.262], [2.0524, 6.1572, 8.2096], [0.0, 8.2096, 0.0], [0.0, 10.262, 2.0524], [2.0524, 8.2096, 2.0524], [2.0524, 10.262, 0.0], [0.0, 8.2096, 4.1048], [0.0, 10.262, 6.1572], [2.0524, 8.2096, 6.1572], [2.0524, 10.262, 4.1048], [0.0, 8.2096, 8.2096], [0.0, 10.262, 10.262], [2.0524, 8.2096, 10.262], [2.0524, 10.262, 8.2096], [4.1048, 0.0, 0.0], [4.1048, 2.0524, 2.0524], [6.1572, 0.0, 2.0524], [6.1572, 2.0524, 0.0], [4.1048, 0.0, 4.1048], [4.1048, 2.0524, 6.1572], [6.1572, 0.0, 6.1572], [6.1572, 2.0524, 4.1048], [4.1048, 0.0, 8.2096], [4.1048, 2.0524, 10.262], [6.1572, 0.0, 10.262], [6.1572, 2.0524, 8.2096], [4.1048, 4.1048, 0.0], [4.1048, 6.1572, 2.0524], [6.1572, 4.1048, 2.0524], [6.1572, 6.1572, 0.0], [4.1048, 4.1048, 4.1048], [4.1048, 6.1572, 6.1572], [6.1572, 4.1048, 6.1572], [6.1572, 6.1572, 4.1048], [4.1048, 4.1048, 8.2096], [4.1048, 6.1572, 10.262], [6.1572, 4.1048, 10.262], [6.1572, 6.1572, 8.2096], [4.1048, 8.2096, 0.0], [4.1048, 10.262, 2.0524], [6.1572, 8.2096, 2.0524], [6.1572, 10.262, 0.0], [4.1048, 8.2096, 4.1048], [4.1048, 10.262, 6.1572], [6.1572, 8.2096, 6.1572], [6.1572, 10.262, 4.1048], [4.1048, 8.2096, 8.2096], [4.1048, 10.262, 10.262], [6.1572, 8.2096, 10.262], [6.1572, 10.262, 8.2096], [8.2096, 0.0, 0.0], [8.2096, 2.0524, 2.0524], [10.262, 0.0, 2.0524], [10.262, 2.0524, 0.0], [8.2096, 0.0, 4.1048], [8.2096, 2.0524, 6.1572], [10.262, 0.0, 6.1572], [10.262, 2.0524, 4.1048], [8.2096, 0.0, 8.2096], [8.2096, 2.0524, 10.262], [10.262, 0.0, 10.262], [10.262, 2.0524, 8.2096], [8.2096, 4.1048, 0.0], [8.2096, 6.1572, 2.0524], [10.262, 4.1048, 2.0524], [10.262, 6.1572, 0.0], [8.2096, 4.1048, 4.1048], [8.2096, 6.1572, 6.1572], [10.262, 4.1048, 6.1572], [10.262, 6.1572, 4.1048], [8.2096, 4.1048, 8.2096], [8.2096, 6.1572, 10.262], [10.262, 4.1048, 10.262], [10.262, 6.1572, 8.2096], [8.2096, 8.2096, 0.0], [8.2096, 10.262, 2.0524], [10.262, 8.2096, 2.0524], [10.262, 10.262, 0.0], [8.2096, 8.2096, 4.1048], [8.2096, 10.262, 6.1572], [10.262, 8.2096, 6.1572], [10.262, 10.262, 4.1048], [8.2096, 8.2096, 8.2096], [8.2096, 10.262, 10.262], [10.262, 8.2096, 10.262], [10.262, 10.262, 8.2096]]}}, {"cell": "grain with one La", "site": "in place of one Ag, 12 neighbours at 3.04 Å and the next at 4.08", "energy_from_the_grain_eV": 0.0, "k_mesh": [6, 6, 6], "energy_eV": -819886.1296679976, "stress_GPa": [[-1.0199, -0.0, -0.0], [-0.0, -1.0199, -0.0], [-0.0, -0.0, -1.0199]], "total_site_moment_bohr_magnetons": 0.0, "start_made_by": "relaxation in the learned potential PET-OMat", "start_angstrom": {"symbols": ["La", "Ag", "Ag", "Ag", "Ag", "Ag", "Ag", "Ag", "Ag", "Ag", "Ag", "Ag", "Ag", "Ag", "Ag", "Ag", "Ag", "Ag", "Ag", "Ag", "Ag", "Ag", "Ag", "Ag", "Ag", "Ag", "Ag", "Ag", "Ag", "Ag", "Ag", "Ag", "Ag", "Ag", "Ag", "Ag", "Ag", "Ag", "Ag", "Ag", "Ag", "Ag", "Ag", "Ag", "Ag", "Ag", "Ag", "Ag", "Ag", "Ag", "Ag", "Ag", "Ag", "Ag", "Ag", "Ag", "Ag", "Ag", "Ag", "Ag", "Ag", "Ag", "Ag", "Ag", "Ag", "Ag", "Ag", "Ag", "Ag", "Ag", "Ag", "Ag", "Ag", "Ag", "Ag", "Ag", "Ag", "Ag", "Ag", "Ag", "Ag", "Ag", "Ag", "Ag", "Ag", "Ag", "Ag", "Ag", "Ag", "Ag", "Ag", "Ag", "Ag", "Ag", "Ag", "Ag", "Ag", "Ag", "Ag", "Ag", "Ag", "Ag", "Ag", "Ag", "Ag", "Ag", "Ag", "Ag"], "cell": [[12.3144, 0.0, 0.0], [0.0, 12.3144, 0.0], [0.0, 0.0, 12.3144]], "positions": [[0.001142, 0.002503, 0.005775], [0.001142, 2.149951, 2.153223], [2.14859, 0.002503, 2.153223], [2.14859, 2.149951, 0.005775], [0.001142, 0.002503, 4.086747], [0.001142, 2.048007, 6.162975], [2.046645, 0.002503, 6.162975], [2.066606, 2.067967, 4.132911], [0.001142, 0.002503, 8.239203], [0.001142, 2.149951, 10.172727], [2.14859, 0.002503, 10.172727], [2.066606, 2.067967, 8.19304], [0.001142, 4.083475, 0.005775], [0.001142, 6.159703, 2.051279], [2.066606, 4.129639, 2.071239], [2.046645, 6.159703, 0.005775], [0.001142, 4.149036, 4.152308], [0.001142, 6.159703, 6.162975], [2.063179, 4.111838, 6.162975], [2.063179, 6.159703, 4.11511], [0.001142, 4.149036, 8.173642], [0.001142, 6.159703, 10.274671], [2.066606, 4.129639, 10.254711], [2.063179, 6.159703, 8.21084], [0.001142, 8.235931, 0.005775], [0.001142, 10.169455, 2.153223], [2.066606, 8.189768, 2.071239], [2.14859, 10.169455, 0.005775], [0.001142, 8.17037, 4.152308], [0.001142, 10.2714, 6.162975], [2.063179, 8.207569, 6.162975], [2.066606, 10.251439, 4.132911], [0.001142, 8.17037, 8.173642], [0.001142, 10.169455, 10.172727], [2.066606, 8.189768, 10.254711], [2.066606, 10.251439, 8.19304], [4.082114, 0.002503, 0.005775], [4.128277, 2.067967, 2.071239], [6.158342, 0.002503, 2.051279], [6.158342, 2.048007, 0.005775], [4.147675, 0.002503, 4.152308], [4.110476, 2.06454, 6.162975], [6.158342, 0.002503, 6.162975], [6.158342, 2.06454, 4.11511], [4.147675, 0.002503, 8.173642], [4.128277, 2.067967, 10.254711], [6.158342, 0.002503, 10.274671], [6.158342, 2.06454, 8.21084], [4.147675, 4.149036, 0.005775], [4.110476, 6.159703, 2.067812], [6.158342, 4.111838, 2.067812], [6.158342, 6.159703, 0.005775], [4.11076, 4.112121, 4.115393], [4.110691, 6.159703, 6.162975], [6.158342, 4.112053, 6.162975], [6.158342, 6.159703, 4.115325], [4.11076, 4.112121, 8.210557], [4.110476, 6.159703, 10.258138], [6.158342, 4.111838, 10.258138], [6.158342, 6.159703, 8.210626], [4.147675, 8.17037, 0.005775], [4.128277, 10.251439, 2.071239], [6.158342, 8.207569, 2.067812], [6.158342, 10.2714, 0.005775], [4.11076, 8.207285, 4.115393], [4.110476, 10.254866, 6.162975], [6.158342, 8.207354, 6.162975], [6.158342, 10.254866, 4.11511], [4.11076, 8.207285, 8.210557], [4.128277, 10.251439, 10.254711], [6.158342, 8.207569, 10.258138], [6.158342, 10.254866, 8.21084], [8.234569, 0.002503, 0.005775], [8.188406, 2.067967, 2.071239], [10.168093, 0.002503, 2.153223], [10.168093, 2.149951, 0.005775], [8.169008, 0.002503, 4.152308], [8.206207, 2.06454, 6.162975], [10.270038, 0.002503, 6.162975], [10.250077, 2.067967, 4.132911], [8.169008, 0.002503, 8.173642], [8.188406, 2.067967, 10.254711], [10.168093, 0.002503, 10.172727], [10.250077, 2.067967, 8.19304], [8.169008, 4.149036, 0.005775], [8.206207, 6.159703, 2.067812], [10.250077, 4.129639, 2.071239], [10.270038, 6.159703, 0.005775], [8.205923, 4.112121, 4.115393], [8.205992, 6.159703, 6.162975], [10.253504, 4.111838, 6.162975], [10.253504, 6.159703, 4.11511], [8.205923, 4.112121, 8.210557], [8.206207, 6.159703, 10.258138], [10.250077, 4.129639, 10.254711], [10.253504, 6.159703, 8.21084], [8.169008, 8.17037, 0.005775], [8.188406, 10.251439, 2.071239], [10.250077, 8.189768, 2.071239], [10.168093, 10.169455, 0.005775], [8.205923, 8.207285, 4.115393], [8.206207, 10.254866, 6.162975], [10.253504, 8.207569, 6.162975], [10.250077, 10.251439, 4.132911], [8.205923, 8.207285, 8.210557], [8.188406, 10.251439, 10.254711], [10.250077, 8.189768, 10.254711], [10.250077, 10.251439, 8.19304]]}, "relaxed_by_dft_angstrom": {"symbols": ["La", "Ag", "Ag", "Ag", "Ag", "Ag", "Ag", "Ag", "Ag", "Ag", "Ag", "Ag", "Ag", "Ag", "Ag", "Ag", "Ag", "Ag", "Ag", "Ag", "Ag", "Ag", "Ag", "Ag", "Ag", "Ag", "Ag", "Ag", "Ag", "Ag", "Ag", "Ag", "Ag", "Ag", "Ag", "Ag", "Ag", "Ag", "Ag", "Ag", "Ag", "Ag", "Ag", "Ag", "Ag", "Ag", "Ag", "Ag", "Ag", "Ag", "Ag", "Ag", "Ag", "Ag", "Ag", "Ag", "Ag", "Ag", "Ag", "Ag", "Ag", "Ag", "Ag", "Ag", "Ag", "Ag", "Ag", "Ag", "Ag", "Ag", "Ag", "Ag", "Ag", "Ag", "Ag", "Ag", "Ag", "Ag", "Ag", "Ag", "Ag", "Ag", "Ag", "Ag", "Ag", "Ag", "Ag", "Ag", "Ag", "Ag", "Ag", "Ag", "Ag", "Ag", "Ag", "Ag", "Ag", "Ag", "Ag", "Ag", "Ag", "Ag", "Ag", "Ag", "Ag", "Ag", "Ag", "Ag"], "cell": [[12.3144, 0.0, 0.0], [0.0, 12.3144, 0.0], [0.0, 0.0, 12.3144]], "positions": [[0.001142, 0.002503, 0.005775], [0.001142, 2.149951, 2.153223], [2.14859, 0.002503, 2.153223], [2.14859, 2.149951, 0.005775], [0.001142, 0.002503, 4.086747], [0.001142, 2.048007, 6.162975], [2.046645, 0.002503, 6.162975], [2.066606, 2.067967, 4.132911], [0.001142, 0.002503, 8.239203], [0.001142, 2.149951, 10.172727], [2.14859, 0.002503, 10.172727], [2.066606, 2.067967, 8.19304], [0.001142, 4.083475, 0.005775], [0.001142, 6.159703, 2.051279], [2.066606, 4.129639, 2.071239], [2.046645, 6.159703, 0.005775], [0.001142, 4.149036, 4.152308], [0.001142, 6.159703, 6.162975], [2.063179, 4.111838, 6.162975], [2.063179, 6.159703, 4.11511], [0.001142, 4.149036, 8.173642], [0.001142, 6.159703, 10.274671], [2.066606, 4.129639, 10.254711], [2.063179, 6.159703, 8.21084], [0.001142, 8.235931, 0.005775], [0.001142, 10.169455, 2.153223], [2.066606, 8.189768, 2.071239], [2.14859, 10.169455, 0.005775], [0.001142, 8.17037, 4.152308], [0.001142, 10.271399, 6.162975], [2.063179, 8.207568, 6.162975], [2.066606, 10.251439, 4.132911], [0.001142, 8.17037, 8.173642], [0.001142, 10.169455, 10.172727], [2.066606, 8.189768, 10.254711], [2.066606, 10.251439, 8.19304], [4.082114, 0.002503, 0.005775], [4.128277, 2.067967, 2.071239], [6.158342, 0.002503, 2.051279], [6.158342, 2.048007, 0.005775], [4.147675, 0.002503, 4.152308], [4.110476, 2.06454, 6.162975], [6.158342, 0.002503, 6.162975], [6.158342, 2.06454, 4.11511], [4.147675, 0.002503, 8.173642], [4.128277, 2.067967, 10.254711], [6.158342, 0.002503, 10.274671], [6.158342, 2.06454, 8.21084], [4.147675, 4.149036, 0.005775], [4.110476, 6.159703, 2.067812], [6.158342, 4.111838, 2.067812], [6.158342, 6.159703, 0.005775], [4.11076, 4.112121, 4.115393], [4.110691, 6.159703, 6.162975], [6.158342, 4.112053, 6.162975], [6.158342, 6.159703, 4.115325], [4.11076, 4.112121, 8.210557], [4.110476, 6.159703, 10.258138], [6.158342, 4.111838, 10.258138], [6.158342, 6.159703, 8.210626], [4.147675, 8.17037, 0.005775], [4.128277, 10.251439, 2.071239], [6.158342, 8.207568, 2.067812], [6.158342, 10.271399, 0.005775], [4.11076, 8.207285, 4.115393], [4.110476, 10.254866, 6.162975], [6.158342, 8.207354, 6.162975], [6.158342, 10.254866, 4.11511], [4.11076, 8.207285, 8.210557], [4.128277, 10.251439, 10.254711], [6.158342, 8.207568, 10.258138], [6.158342, 10.254866, 8.21084], [8.234569, 0.002503, 0.005775], [8.188406, 2.067967, 2.071239], [10.168094, 0.002503, 2.153223], [10.168094, 2.149951, 0.005775], [8.169008, 0.002503, 4.152308], [8.206207, 2.06454, 6.162975], [10.270038, 0.002503, 6.162975], [10.250078, 2.067967, 4.132911], [8.169008, 0.002503, 8.173642], [8.188406, 2.067967, 10.254711], [10.168094, 0.002503, 10.172727], [10.250078, 2.067967, 8.19304], [8.169008, 4.149036, 0.005775], [8.206207, 6.159703, 2.067812], [10.250078, 4.129639, 2.071239], [10.270038, 6.159703, 0.005775], [8.205924, 4.112121, 4.115393], [8.205992, 6.159703, 6.162975], [10.253504, 4.111838, 6.162975], [10.253504, 6.159703, 4.11511], [8.205924, 4.112121, 8.210557], [8.206207, 6.159703, 10.258138], [10.250078, 4.129639, 10.254711], [10.253504, 6.159703, 8.21084], [8.169008, 8.17037, 0.005775], [8.188406, 10.251439, 2.071239], [10.250078, 8.189768, 2.071239], [10.168094, 10.169455, 0.005775], [8.205924, 8.207285, 4.115393], [8.206207, 10.254866, 6.162975], [10.253504, 8.207568, 6.162975], [10.250078, 10.251439, 4.132911], [8.205924, 8.207285, 8.210557], [8.188406, 10.251439, 10.254711], [10.250078, 8.189768, 10.254711], [10.250078, 10.251439, 8.19304]]}}, {"cell": "close-packed stack, pure, with no fault", "dft_version": "0.2.0", "k_mesh": [15, 15, 5], "energy_eV": -182494.56517566176, "stress_GPa": [[0.1023, 0.0, 0.0], [0.0, 0.1023, 0.0], [0.0, 0.0, -0.0302]], "total_site_moment_bohr_magnetons": 0.0, "start_made_by": "the ideal lattice", "start_angstrom": {"symbols": ["Ag", "Ag", "Ag", "Ag", "Ag", "Ag", "Ag", "Ag", "Ag", "Ag", "Ag", "Ag", "Ag", "Ag", "Ag", "Ag", "Ag", "Ag", "Ag", "Ag", "Ag", "Ag", "Ag", "Ag"], "cell": [[5.805347, -0.0, 0.0], [2.902673, 5.027578, 0.0], [0.0, 0.0, 14.220137]], "positions": [[0.0, 0.0, 0.0], [1.451337, 2.513789, 0.0], [2.902673, -0.0, 0.0], [4.35401, 2.513789, 0.0], [1.451337, 0.83793, 2.370023], [2.902673, 3.351718, 2.370023], [4.35401, 0.83793, 2.370023], [5.805347, 3.351718, 2.370023], [2.902673, 1.675859, 4.740046], [4.35401, 4.189648, 4.740046], [5.805347, 1.675859, 4.740046], [7.256683, 4.189648, 4.740046], [4.35401, 2.513789, 7.110069], [2.902673, 0.0, 7.110069], [1.451337, 2.513789, 7.110069], [-0.0, 0.0, 7.110069], [5.805347, 3.351718, 9.480091], [4.35401, 0.83793, 9.480091], [2.902673, 3.351718, 9.480091], [1.451337, 0.83793, 9.480091], [7.256683, 4.189648, 11.850114], [5.805347, 1.675859, 11.850114], [4.35401, 4.189648, 11.850114], [2.902673, 1.675859, 11.850114]]}, "relaxed_by_dft_angstrom": {"symbols": ["Ag", "Ag", "Ag", "Ag", "Ag", "Ag", "Ag", "Ag", "Ag", "Ag", "Ag", "Ag", "Ag", "Ag", "Ag", "Ag", "Ag", "Ag", "Ag", "Ag", "Ag", "Ag", "Ag", "Ag"], "cell": [[5.805347, 0.0, 0.0], [2.902673, 5.027578, 0.0], [0.0, 0.0, 14.220137]], "positions": [[-0.0, -0.0, 0.0], [1.451336, 2.513789, 0.0], [2.902674, -0.0, 0.0], [4.35401, 2.513789, 0.0], [1.451337, 0.837929, 2.370023], [2.902673, 3.351718, 2.370023], [4.35401, 0.837929, 2.370023], [5.805347, 3.351718, 2.370023], [2.902673, 1.675859, 4.740046], [4.35401, 4.189648, 4.740046], [5.805347, 1.675859, 4.740046], [7.256683, 4.189648, 4.740046], [4.35401, 2.513789, 7.110069], [2.902674, -0.0, 7.110069], [1.451336, 2.513789, 7.110069], [-0.0, -0.0, 7.110069], [5.805347, 3.351718, 9.480091], [4.35401, 0.837929, 9.480091], [2.902673, 3.351718, 9.480091], [1.451337, 0.837929, 9.480091], [7.256683, 4.189648, 11.850114], [5.805347, 1.675859, 11.850114], [4.35401, 4.189648, 11.850114], [2.902673, 1.675859, 11.850114]]}}, {"cell": "close-packed stack, pure, with a fault", "dft_version": "0.2.0", "k_mesh": [15, 15, 5], "energy_eV": -182494.53199913597, "stress_GPa": [[0.1084, -0.0008, 0.0215], [-0.0008, 0.1075, -0.0124], [0.0215, -0.0124, -0.2204]], "total_site_moment_bohr_magnetons": 0.0, "start_made_by": "the ideal lattice", "start_angstrom": {"symbols": ["Ag", "Ag", "Ag", "Ag", "Ag", "Ag", "Ag", "Ag", "Ag", "Ag", "Ag", "Ag", "Ag", "Ag", "Ag", "Ag", "Ag", "Ag", "Ag", "Ag", "Ag", "Ag", "Ag", "Ag"], "cell": [[5.805347, -0.0, 0.0], [2.902673, 5.027578, 0.0], [-1.451337, 0.83793, 14.220137]], "positions": [[0.0, 0.0, 0.0], [1.451337, 2.513789, 0.0], [2.902673, -0.0, 0.0], [4.35401, 2.513789, 0.0], [1.451337, 0.83793, 2.370023], [2.902673, 3.351718, 2.370023], [4.35401, 0.83793, 2.370023], [5.805347, 3.351718, 2.370023], [2.902673, 1.675859, 4.740046], [4.35401, 4.189648, 4.740046], [5.805347, 1.675859, 4.740046], [7.256683, 4.189648, 4.740046], [4.35401, 2.513789, 7.110069], [5.805347, 5.027578, 7.110069], [1.451337, 2.513789, 7.110069], [2.902673, 5.027578, 7.110069], [5.805347, 3.351718, 9.480091], [4.35401, 0.83793, 9.480091], [2.902673, 3.351718, 9.480091], [1.451337, 0.83793, 9.480091], [1.451337, 4.189648, 11.850114], [0.0, 1.675859, 11.850114], [4.35401, 4.189648, 11.850114], [2.902673, 1.675859, 11.850114]]}, "relaxed_by_dft_angstrom": {"symbols": ["Ag", "Ag", "Ag", "Ag", "Ag", "Ag", "Ag", "Ag", "Ag", "Ag", "Ag", "Ag", "Ag", "Ag", "Ag", "Ag", "Ag", "Ag", "Ag", "Ag", "Ag", "Ag", "Ag", "Ag"], "cell": [[5.805347, 0.0, 0.0], [2.902673, 5.027578, 0.0], [-1.451337, 0.83793, 14.220137]], "positions": [[-0.00011, 6.3e-05, 0.003446], [1.451227, 2.513852, 0.003446], [2.902564, 6.3e-05, 0.003446], [4.3539, 2.513852, 0.003446], [1.451288, 0.837958, 2.375123], [2.902624, 3.351747, 2.375123], [4.353961, 0.837958, 2.375123], [5.805298, 3.351747, 2.375123], [2.902654, 1.67587, 4.741737], [4.353991, 4.189659, 4.741737], [5.805328, 1.67587, 4.741737], [7.256664, 4.189659, 4.741737], [4.354029, 2.513778, 7.108378], [5.805366, 5.027567, 7.108378], [1.451356, 2.513778, 7.108378], [2.902692, 5.027567, 7.108378], [5.805396, 3.35169, 9.474992], [4.354059, 0.837901, 9.474992], [2.902722, 3.35169, 9.474992], [1.451386, 0.837901, 9.474992], [1.451446, 4.189585, 11.846668], [0.00011, 1.675796, 11.846668], [4.35412, 4.189585, 11.846668], [2.902783, 1.675796, 11.846668]]}}, {"cell": "close-packed stack, one La, with no fault", "k_mesh": [15, 15, 5], "energy_eV": -181154.77981623213, "stress_GPa": [[0.013, 0.0, 0.0], [0.0, 0.013, 0.0], [0.0, 0.0, -0.0776]], "total_site_moment_bohr_magnetons": 0.0, "start_made_by": "the ideal lattice", "start_angstrom": {"symbols": ["La", "Ag", "Ag", "Ag", "Ag", "Ag", "Ag", "Ag", "Ag", "Ag", "Ag", "Ag", "Ag", "Ag", "Ag", "Ag", "Ag", "Ag", "Ag", "Ag", "Ag", "Ag", "Ag", "Ag"], "cell": [[5.893028, -0.0, -0.0], [2.946514, 5.103512, -0.0], [0.0, 0.0, 14.434911]], "positions": [[0.0, 0.0, 0.0], [1.473257, 2.551756, -0.0], [2.946514, -0.0, -0.0], [4.419771, 2.551756, -0.0], [1.473257, 0.850585, 2.405819], [2.946514, 3.402341, 2.405819], [4.419771, 0.850585, 2.405819], [5.893028, 3.402341, 2.405819], [2.946514, 1.701171, 4.811637], [4.419771, 4.252927, 4.811637], [5.893028, 1.701171, 4.811637], [7.366285, 4.252927, 4.811637], [4.419771, 2.551756, 7.217456], [2.946514, 0.0, 7.217456], [1.473257, 2.551756, 7.217456], [-0.0, 0.0, 7.217456], [5.893028, 3.402341, 9.623274], [4.419771, 0.850585, 9.623274], [2.946514, 3.402341, 9.623274], [1.473257, 0.850585, 9.623274], [7.366285, 4.252927, 12.029093], [5.893028, 1.701171, 12.029093], [4.419771, 4.252927, 12.029093], [2.946514, 1.701171, 12.029093]]}, "relaxed_by_dft_angstrom": {"symbols": ["La", "Ag", "Ag", "Ag", "Ag", "Ag", "Ag", "Ag", "Ag", "Ag", "Ag", "Ag", "Ag", "Ag", "Ag", "Ag", "Ag", "Ag", "Ag", "Ag", "Ag", "Ag", "Ag", "Ag"], "cell": [[5.893028, 0.0, 0.0], [2.946514, 5.103512, 0.0], [0.0, 0.0, 14.434911]], "positions": [[-0.0, -0.0, 0.0], [1.473257, 2.551756, 0.0], [2.946514, -0.0, 0.0], [4.419771, 2.551756, 0.0], [1.509267, 0.871376, 2.572775], [2.946514, 3.360761, 2.572775], [4.383761, 0.871376, 2.572775], [5.893028, 3.402341, 2.379077], [2.946514, 1.701171, 4.937992], [4.43409, 4.24466, 4.85731], [5.893028, 1.717705, 4.85731], [7.351966, 4.24466, 4.85731], [4.419771, 2.551756, 7.217456], [2.946514, -0.0, 7.217456], [1.473257, 2.551756, 7.217456], [-0.0, -0.0, 7.217456], [5.893028, 3.402341, 9.49692], [4.405452, 0.858852, 9.577602], [2.946514, 3.385807, 9.577602], [1.487576, 0.858852, 9.577602], [7.330275, 4.232136, 11.862136], [5.893028, 1.742751, 11.862136], [4.455781, 4.232136, 11.862136], [2.946514, 1.701171, 12.055834]]}}, {"cell": "close-packed stack, one La in layer 1 from a fault", "k_mesh": [15, 15, 5], "energy_eV": -181154.80601694633, "stress_GPa": [[-0.0849, 0.0412, 0.0079], [0.0412, -0.0374, -0.0046], [0.0079, -0.0046, 0.137]], "total_site_moment_bohr_magnetons": 0.0, "start_made_by": "the ideal lattice", "start_angstrom": {"symbols": ["La", "Ag", "Ag", "Ag", "Ag", "Ag", "Ag", "Ag", "Ag", "Ag", "Ag", "Ag", "Ag", "Ag", "Ag", "Ag", "Ag", "Ag", "Ag", "Ag", "Ag", "Ag", "Ag", "Ag"], "cell": [[5.893028, -0.0, -0.0], [2.946514, 5.103512, -0.0], [-1.473257, 0.850585, 14.434911]], "positions": [[0.0, 0.0, 0.0], [1.473257, 2.551756, -0.0], [2.946514, -0.0, -0.0], [4.419771, 2.551756, -0.0], [1.473257, 0.850585, 2.405819], [2.946514, 3.402341, 2.405819], [4.419771, 0.850585, 2.405819], [5.893028, 3.402341, 2.405819], [2.946514, 1.701171, 4.811637], [4.419771, 4.252927, 4.811637], [5.893028, 1.701171, 4.811637], [7.366285, 4.252927, 4.811637], [4.419771, 2.551756, 7.217456], [5.893028, 5.103512, 7.217456], [1.473257, 2.551756, 7.217456], [2.946514, 5.103512, 7.217456], [5.893028, 3.402341, 9.623274], [4.419771, 0.850585, 9.623274], [2.946514, 3.402341, 9.623274], [1.473257, 0.850585, 9.623274], [1.473257, 4.252927, 12.029093], [-0.0, 1.701171, 12.029093], [4.419771, 4.252927, 12.029093], [2.946514, 1.701171, 12.029093]]}, "relaxed_by_dft_angstrom": {"symbols": ["La", "Ag", "Ag", "Ag", "Ag", "Ag", "Ag", "Ag", "Ag", "Ag", "Ag", "Ag", "Ag", "Ag", "Ag", "Ag", "Ag", "Ag", "Ag", "Ag", "Ag", "Ag", "Ag", "Ag"], "cell": [[5.893028, 0.0, 0.0], [2.946514, 5.103512, 0.0], [-1.473257, 0.850585, 14.434911]], "positions": [[-0.012919, 0.007459, 0.001346], [1.497779, 2.537598, -0.017779], [2.937043, 0.025038, 0.008628], [4.393352, 2.547439, 0.008628], [1.520938, 0.86673, 2.569013], [2.956373, 3.352976, 2.569013], [4.39149, 0.866913, 2.583998], [5.904534, 3.395698, 2.365631], [2.947645, 1.700518, 4.95034], [4.438891, 4.241887, 4.855139], [5.901278, 1.718301, 4.850989], [7.355575, 4.237217, 4.850989], [4.432073, 2.553022, 7.22139], [5.898083, 5.092225, 7.22139], [1.463394, 2.55745, 7.230878], [2.942047, 5.106091, 7.198556], [5.872308, 3.414304, 9.561628], [4.414826, 0.85344, 9.575433], [2.960157, 3.414252, 9.545034], [1.469763, 0.832815, 9.545034], [1.472278, 4.216223, 11.865875], [0.031297, 1.72037, 11.865875], [4.415643, 4.25531, 12.051702], [2.898542, 1.728867, 11.870386]]}}, {"cell": "close-packed stack, one La in layer 2 from a fault", "k_mesh": [15, 15, 5], "energy_eV": -181154.78453136556, "stress_GPa": [[-0.0929, 0.0407, 0.0376], [0.0407, -0.0459, -0.0217], [0.0376, -0.0217, 0.0658]], "total_site_moment_bohr_magnetons": 0.0, "start_made_by": "the ideal lattice", "start_angstrom": {"symbols": ["Ag", "Ag", "Ag", "Ag", "La", "Ag", "Ag", "Ag", "Ag", "Ag", "Ag", "Ag", "Ag", "Ag", "Ag", "Ag", "Ag", "Ag", "Ag", "Ag", "Ag", "Ag", "Ag", "Ag"], "cell": [[5.893028, -0.0, -0.0], [2.946514, 5.103512, -0.0], [-1.473257, 0.850585, 14.434911]], "positions": [[0.0, 0.0, 0.0], [1.473257, 2.551756, -0.0], [2.946514, -0.0, -0.0], [4.419771, 2.551756, -0.0], [1.473257, 0.850585, 2.405819], [2.946514, 3.402341, 2.405819], [4.419771, 0.850585, 2.405819], [5.893028, 3.402341, 2.405819], [2.946514, 1.701171, 4.811637], [4.419771, 4.252927, 4.811637], [5.893028, 1.701171, 4.811637], [7.366285, 4.252927, 4.811637], [4.419771, 2.551756, 7.217456], [5.893028, 5.103512, 7.217456], [1.473257, 2.551756, 7.217456], [2.946514, 5.103512, 7.217456], [5.893028, 3.402341, 9.623274], [4.419771, 0.850585, 9.623274], [2.946514, 3.402341, 9.623274], [1.473257, 0.850585, 9.623274], [1.473257, 4.252927, 12.029093], [-0.0, 1.701171, 12.029093], [4.419771, 4.252927, 12.029093], [2.946514, 1.701171, 12.029093]]}, "relaxed_by_dft_angstrom": {"symbols": ["Ag", "Ag", "Ag", "Ag", "La", "Ag", "Ag", "Ag", "Ag", "Ag", "Ag", "Ag", "Ag", "Ag", "Ag", "Ag", "Ag", "Ag", "Ag", "Ag", "Ag", "Ag", "Ag", "Ag"], "cell": [[5.893028, 0.0, 0.0], [2.946514, 5.103512, 0.0], [-1.473257, 0.850585, 14.434911]], "positions": [[-0.046663, -0.015661, -0.151432], [1.463489, 2.599998, -0.151432], [2.973015, -0.0153, -0.164221], [4.415119, 2.554442, 0.013014], [1.475487, 0.849298, 2.409788], [2.947763, 3.40162, 2.407817], [4.4212, 0.852438, 2.406446], [5.892138, 3.400177, 2.406446], [2.992354, 1.717014, 4.975117], [4.428971, 4.205307, 4.975117], [5.863599, 1.718162, 4.979079], [7.369303, 4.251184, 4.787503], [4.423251, 2.549747, 7.346439], [5.907542, 5.095132, 7.271745], [1.477479, 2.567731, 7.253308], [2.93479, 5.091869, 7.253308], [5.903661, 3.401631, 9.629021], [4.425702, 0.841732, 9.629021], [2.935984, 3.408421, 9.614623], [1.46672, 0.85436, 9.608125], [1.488732, 4.243992, 11.967002], [-0.004203, 1.703597, 11.983369], [4.402423, 4.245195, 11.949955], [2.944536, 1.72006, 11.949955]]}}, {"cell": "close-packed stack, one La in layer 3 from a fault", "k_mesh": [15, 15, 5], "energy_eV": -181154.77396434138, "stress_GPa": [[-0.0878, 0.0331, 0.0245], [0.0331, -0.0496, -0.0141], [0.0245, -0.0141, -0.0067]], "total_site_moment_bohr_magnetons": 0.0, "start_made_by": "the ideal lattice", "start_angstrom": {"symbols": ["Ag", "Ag", "Ag", "Ag", "Ag", "Ag", "Ag", "Ag", "La", "Ag", "Ag", "Ag", "Ag", "Ag", "Ag", "Ag", "Ag", "Ag", "Ag", "Ag", "Ag", "Ag", "Ag", "Ag"], "cell": [[5.893028, -0.0, -0.0], [2.946514, 5.103512, -0.0], [-1.473257, 0.850585, 14.434911]], "positions": [[0.0, 0.0, 0.0], [1.473257, 2.551756, -0.0], [2.946514, -0.0, -0.0], [4.419771, 2.551756, -0.0], [1.473257, 0.850585, 2.405819], [2.946514, 3.402341, 2.405819], [4.419771, 0.850585, 2.405819], [5.893028, 3.402341, 2.405819], [2.946514, 1.701171, 4.811637], [4.419771, 4.252927, 4.811637], [5.893028, 1.701171, 4.811637], [7.366285, 4.252927, 4.811637], [4.419771, 2.551756, 7.217456], [5.893028, 5.103512, 7.217456], [1.473257, 2.551756, 7.217456], [2.946514, 5.103512, 7.217456], [5.893028, 3.402341, 9.623274], [4.419771, 0.850585, 9.623274], [2.946514, 3.402341, 9.623274], [1.473257, 0.850585, 9.623274], [1.473257, 4.252927, 12.029093], [-0.0, 1.701171, 12.029093], [4.419771, 4.252927, 12.029093], [2.946514, 1.701171, 12.029093]]}, "relaxed_by_dft_angstrom": {"symbols": ["Ag", "Ag", "Ag", "Ag", "Ag", "Ag", "Ag", "Ag", "La", "Ag", "Ag", "Ag", "Ag", "Ag", "Ag", "Ag", "Ag", "Ag", "Ag", "Ag", "Ag", "Ag", "Ag", "Ag"], "cell": [[5.893028, 0.0, 0.0], [2.946514, 5.103512, 0.0], [-1.473257, 0.850585, 14.434911]], "positions": [[-0.005158, 0.002978, -0.127738], [1.4607, 2.559006, -0.045649], [2.943135, -0.012243, -0.034953], [4.428684, 2.560804, -0.034953], [1.427366, 0.83342, 2.249522], [2.938434, 3.450667, 2.249522], [4.449656, 0.833331, 2.244764], [5.890264, 3.403937, 2.433234], [2.943974, 1.702637, 4.812281], [4.418833, 4.253468, 4.8117], [5.890897, 1.701688, 4.814337], [7.364771, 4.254514, 4.814337], [4.464295, 2.56847, 7.376516], [5.900815, 5.056596, 7.376516], [1.442912, 2.569275, 7.383951], [2.949397, 5.101848, 7.193502], [5.892491, 3.402651, 9.747305], [4.434706, 0.841962, 9.669834], [2.952855, 3.418771, 9.656618], [1.462199, 0.836879, 9.656618], [1.485896, 4.24277, 12.025958], [0.015115, 1.695303, 12.025958], [4.413309, 4.256657, 12.040998], [2.936846, 1.706752, 12.008936]]}}], "run_times": ["r²SCAN equation of state in the DFT code (1 atoms): 14 s on 16 vCPUs (Intel Xeon).", "vibrations with the learned potential PET-OMat (108 atoms): 63 s on 16 vCPUs (Intel Xeon).", "search for sites, and vibrations, with the learned potential PET-OMat (108 atoms): 81 s on 16 vCPUs (Intel Xeon).", "r²SCAN relaxation, 4 runs (24 to 108 atoms): 33 to 519 s each on 16 vCPUs (AMD EPYC, Intel Xeon).", "r²SCAN relaxation, 4 runs (24 atoms): 87 to 868 s each on 60 vCPUs (AMD EPYC).", "search for states of lower symmetry with the learned potential PET-OMat (24 atoms): 17 s on 16 vCPUs (AMD EPYC)."]}